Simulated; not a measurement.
{"formula": "FeMo3S4", "space_group": "P-1", "property": "infrared spectrum", "method": {"name": "r²SCAN, from the harmonic vibrations at Γ and the Born charges, with those charges from Berry phases, and with the electronic permittivity in PBEsol+U (U = 3.5 eV on Fe and 4.38 eV on Mo)", "program": "dft", "known_error": "In our tests of r²SCAN on 200 measured infrared and Raman lines of 41 crystals, half of the frequencies were within 1.6% and nine in ten within 7%, soft ones worst, but no intensity was compared with a measurement; none of those tests was on a magnet."}, "notes": ["By symmetry, the optical modes are 24Ag, seen in Raman spectra alone; and 21Au, seen in infrared spectra alone.", "Only a few kinds of bond are examined in naming a mode's motion, so it may also stretch others.", "The lines are at their harmonic, transverse frequencies. Stability away from Γ wasn't calculated. Intensities are areas, averaged over directions and for a mole of the formula as it's written. A relative one has the largest as 100, and is null where symmetry forbids the line. Only the main shares of the kinetic energy are given.", "The remaining notes are on the crystal's structure and ground state.", "r²SCAN's large moments can open a gap in a chalcogenide or pnictide of Fe, Co or Ni that is really a metal, as FeSe is, though a real gap may also be over twice as wide.", "r²SCAN can choose the wrong magnetic order, or give one to a crystal that really has none.", "r²SCAN puts the magnetic metals Cr, Fe and Co too low in energy beside many of their compounds, so this crystal's energy above the hull may be too high."], "caution": "Some of these results are doubtful; see the notes after them.", "values": {"infrared_active_lines": 21, "strongest_line_cm-1": 403, "its_intensity_km_per_mol": 297, "total_intensity_km_per_mol": 1988, "highest_polar_longitudinal_frequency_cm-1": 408, "lines": [{"frequency_cm-1": 65, "symmetry": "Au", "relative_intensity": 91, "raman_active": false, "kinetic_energy": "Fe 86%", "motion": "stretches Fe–S"}, {"frequency_cm-1": 75, "symmetry": "Ag", "relative_intensity": null, "raman_active": true, "kinetic_energy": "Fe 96%", "motion": "stretches Fe–S"}, {"frequency_cm-1": 111, "symmetry": "Au", "relative_intensity": 32, "raman_active": false, "kinetic_energy": "Fe 84%"}, {"frequency_cm-1": 115, "symmetry": "Ag", "relative_intensity": null, "raman_active": true, "kinetic_energy": "S 36%, Mo 35%, Fe 29%"}, {"frequency_cm-1": 129, "symmetry": "Ag", "relative_intensity": null, "raman_active": true, "kinetic_energy": "Mo 54%, S 46%"}, {"frequency_cm-1": 141, "symmetry": "Ag", "relative_intensity": null, "raman_active": true, "kinetic_energy": "Mo 60%, S 39%"}, {"frequency_cm-1": 165, "symmetry": "Au", "relative_intensity": 39, "raman_active": false, "kinetic_energy": "Fe 63%, Mo 23%"}, {"frequency_cm-1": 170, "symmetry": "Ag", "relative_intensity": null, "raman_active": true, "kinetic_energy": "Fe 58%, Mo 30%"}, {"frequency_cm-1": 194, "symmetry": "Ag", "relative_intensity": null, "raman_active": true, "kinetic_energy": "Mo 57%, S 33%"}, {"frequency_cm-1": 198, "symmetry": "Au", "relative_intensity": 5, "raman_active": false, "kinetic_energy": "S 55%, Mo 45%"}, {"frequency_cm-1": 206, "symmetry": "Ag", "relative_intensity": null, "raman_active": true, "kinetic_energy": "Mo 49%, S 25%, Fe 25%"}, {"frequency_cm-1": 211, "symmetry": "Ag", "relative_intensity": null, "raman_active": true, "kinetic_energy": "Mo 76%"}, {"frequency_cm-1": 211, "symmetry": "Au", "relative_intensity": 5, "raman_active": false, "kinetic_energy": "Mo 53%, S 47%"}, {"frequency_cm-1": 220, "symmetry": "Au", "relative_intensity": 4, "raman_active": false, "kinetic_energy": "Mo 61%, S 33%"}, {"frequency_cm-1": 227, "symmetry": "Ag", "relative_intensity": null, "raman_active": true, "kinetic_energy": "S 43%, Mo 39%, Fe 19%"}, {"frequency_cm-1": 233, "symmetry": "Au", "relative_intensity": 23, "raman_active": false, "kinetic_energy": "S 57%, Mo 39%"}, {"frequency_cm-1": 240, "symmetry": "Ag", "relative_intensity": null, "raman_active": true, "kinetic_energy": "Mo 59%, S 39%"}, {"frequency_cm-1": 244, "symmetry": "Au", "relative_intensity": 15, "raman_active": false, "kinetic_energy": "S 73%, Mo 26%"}, {"frequency_cm-1": 248, "symmetry": "Ag", "relative_intensity": null, "raman_active": true, "kinetic_energy": "S 64%, Mo 32%"}, {"frequency_cm-1": 249, "symmetry": "Au", "relative_intensity": 33, "raman_active": false, "kinetic_energy": "S 87%"}, {"frequency_cm-1": 259, "symmetry": "Ag", "relative_intensity": null, "raman_active": true, "kinetic_energy": "S 70%, Mo 20%"}, {"frequency_cm-1": 266, "symmetry": "Ag", "relative_intensity": null, "raman_active": true, "kinetic_energy": "S 58%, Mo 41%"}, {"frequency_cm-1": 266, "symmetry": "Au", "relative_intensity": 3, "raman_active": false, "kinetic_energy": "Mo 65%, S 34%"}, {"frequency_cm-1": 276, "symmetry": "Au", "relative_intensity": 28, "raman_active": false, "kinetic_energy": "S 59%, Mo 39%", "motion": "stretches Mo–S"}, {"frequency_cm-1": 277, "symmetry": "Ag", "relative_intensity": null, "raman_active": true, "kinetic_energy": "Mo 60%, S 28%"}, {"frequency_cm-1": 280, "symmetry": "Ag", "relative_intensity": null, "raman_active": true, "kinetic_energy": "S 68%, Mo 26%"}, {"frequency_cm-1": 281, "symmetry": "Au", "relative_intensity": 8, "raman_active": false, "kinetic_energy": "S 66%, Mo 34%"}, {"frequency_cm-1": 288, "symmetry": "Au", "relative_intensity": 6, "raman_active": false, "kinetic_energy": "Mo 54%, S 46%"}, {"frequency_cm-1": 293, "symmetry": "Ag", "relative_intensity": null, "raman_active": true, "kinetic_energy": "S 54%, Mo 46%"}, {"frequency_cm-1": 301, "symmetry": "Au", "relative_intensity": 14, "raman_active": false, "kinetic_energy": "S 69%, Mo 28%"}, {"frequency_cm-1": 302, "symmetry": "Ag", "relative_intensity": null, "raman_active": true, "kinetic_energy": "S 55%, Mo 43%", "motion": "stretches Mo–S"}, {"frequency_cm-1": 309, "symmetry": "Au", "relative_intensity": 21, "raman_active": false, "kinetic_energy": "Mo 61%, S 38%"}, {"frequency_cm-1": 316, "symmetry": "Ag", "relative_intensity": null, "raman_active": true, "kinetic_energy": "S 61%, Mo 38%", "motion": "stretches Mo–S"}, {"frequency_cm-1": 322, "symmetry": "Ag", "relative_intensity": null, "raman_active": true, "kinetic_energy": "S 58%, Mo 40%", "motion": "stretches Mo–S"}, {"frequency_cm-1": 323, "symmetry": "Au", "relative_intensity": 31, "raman_active": false, "kinetic_energy": "S 60%, Mo 39%", "motion": "stretches Mo–S"}, {"frequency_cm-1": 331, "symmetry": "Au", "relative_intensity": 12, "raman_active": false, "kinetic_energy": "S 52%, Mo 47%", "motion": "stretches Mo–S"}, {"frequency_cm-1": 334, "symmetry": "Ag", "relative_intensity": null, "raman_active": true, "kinetic_energy": "S 76%, Mo 18%", "motion": "stretches Mo–S"}, {"frequency_cm-1": 347, "symmetry": "Au", "relative_intensity": 42, "raman_active": false, "kinetic_energy": "S 83%, Mo 16%", "motion": "stretches Mo–S"}, {"frequency_cm-1": 359, "symmetry": "Ag", "relative_intensity": null, "raman_active": true, "kinetic_energy": "S 74%, Mo 26%", "motion": "stretches Mo–S"}, {"frequency_cm-1": 377, "symmetry": "Au", "relative_intensity": 81, "raman_active": false, "kinetic_energy": "S 79%, Mo 19%", "motion": "stretches Mo–S"}, {"frequency_cm-1": 384, "symmetry": "Ag", "relative_intensity": null, "raman_active": true, "kinetic_energy": "S 80%, Mo 20%", "motion": "stretches Mo–S"}, {"frequency_cm-1": 386, "symmetry": "Au", "relative_intensity": 77, "raman_active": false, "kinetic_energy": "S 77%, Mo 22%", "motion": "stretches Mo–S"}, {"frequency_cm-1": 390, "symmetry": "Ag", "relative_intensity": null, "raman_active": true, "kinetic_energy": "S 88%", "motion": "stretches Mo–S"}, {"frequency_cm-1": 403, "symmetry": "Au", "relative_intensity": 100, "raman_active": false, "kinetic_energy": "S 79%, Mo 19%", "motion": "stretches Mo–S"}, {"frequency_cm-1": 406, "symmetry": "Ag", "relative_intensity": null, "raman_active": true, "kinetic_energy": "S 79%, Mo 20%", "motion": "stretches Mo–S"}]}, "structure": {"cell": {"a": 6.488, "b": 6.516, "c": 6.528, "alpha": 98.13, "beta": 91.67, "gamma": 95.41}, "sites": [["Fe", "2i", -0.0122, 0.1485, 0.4103], ["Mo", "2i", 0.2257, 0.4107, 0.0476], ["Mo", "2i", 0.4162, 0.5375, 0.728], ["Mo", "2i", 0.4558, 0.7765, 0.0988], ["S", "2i", 0.1394, 0.7224, 0.8886], ["S", "2i", 0.2043, 0.187, 0.7121], ["S", "2i", 0.2659, 0.6398, 0.3818], ["S", "2i", 0.361, 0.1401, 0.2261]], "relaxed_in": "r²SCAN", "starting_structure": "a measured one from the Crystallography Open Database"}, "ground_state": {"method": "r²SCAN", "program": "dft", "energy_above_hull_meV_per_atom": 23, "magnetic_order": "antiferromagnetic"}, "notes_on_the_results": {"notes": ["HSE06 gave no electronic permittivity. The electrons, or their response, did not reach self-consistency. So PBEsol stood in for HSE06, with a U of 3.5 eV on Fe and 4.38 eV on Mo. In our tests PBEsol+U's value was 8 to 34% above HSE06's in seven magnets, and 81% in one with a narrow gap, so it doesn't compare well with another crystal's in HSE06.", "The second strongest line, at 65 cm⁻¹, is 91% as strong as the strongest, so a small error could make them change places.", "The Born charges, as means over directions and each element's atoms, are 3.41 for Fe, 0.62 for Mo and −1.32 for S. A line's dipole needn't follow from the mean Born charges, since their principal values run from −0.73 to 1.83 for Mo and from −4.19 to 0.49 for S."]}, "run_times": {"this_property": ["r²SCAN finite-difference Γ-point phonons with their ground state (32 atoms, 90 k-points, spin-polarised): 5.0 h on 16 vCPUs (AMD EPYC).", "r²SCAN single point with Berry-phase polarisation, 49 runs (32 atoms, 108 k-points, spin-polarised): 7.5 to 22 min each on 16 vCPUs (AMD EPYC), summing to 12 h.", "HSE06 single point (32 atoms, 18 k-points, spin-polarised): 2.5 min on 16 vCPUs (AMD EPYC).", "HSE06 DFPT permittivity and Born charges with their ground state, stopped by an error, 2 runs (32 atoms, 18 k-points, spin-polarised): 44 to 54 min each on 32 vCPUs (AMD EPYC).", "PBEsol+U single point, 2 runs (32 atoms, spin-polarised): 26 s (24 k-points) and 41 s (90 k-points) on 16 vCPUs (AMD EPYC).", "PBEsol+U search for the lowest filling of the orbitals (32 atoms, 9 k-points, spin-polarised, light settings): 27 min on 16 vCPUs (AMD EPYC).", "PBEsol+U single point with band energies, 3 runs (32 atoms, 90 k-points, spin-polarised): from 53 s (bands at 30 k-points) to 85 s (bands at 140 k-points) on 16 vCPUs (AMD EPYC), summing to 3.4 min.", "PBEsol+U DFPT permittivity and Born charges with their ground state (32 atoms, 90 k-points, spin-polarised): 3.5 h on 32 vCPUs (Intel Xeon).", "Together these used 449 vCPU-hours."]}}